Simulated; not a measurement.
{"formula": "Ti5Pd6Sn", "space_group": "Immm", "property": "magnetic ground state among collinear orders", "method": {"name": "r²SCAN", "program": "dft", "known_error": "On metals with no moment on V to Ni or in an f shell in our tests, it told rightly whether a magnet has a net moment or is an antiferromagnet in 4 of 7, gave moments to 7 of 18 that have no magnetic order, and made weak magnets' moments several times too large. Its competing phases and elements may have used any of our builds. Put on one zero, their energies agreed within 0.13 meV per atom in nine of ten, but about one magnetic run in fifty ended in another state."}, "notes": ["The moments are spins alone, and a site's is that within a sphere whose radius is about 0.4 of its atom's shortest bond.", "A label such as Ti1 counts that element's sites, in the structure's order.", "The values with spin–orbit coupling rest on a further run, with no atom moved and the spins started along c. All the others leave it out.", "The polarisation is averaged over about 0.1 eV.", "r²SCAN can give a metal moments that are too large, or that the real one lacks, and can choose the wrong order."], "caution": "Some of these results are doubtful; see the notes after them.", "values": {"magnetic_order": "ferromagnetic", "kind_of_order_is_decided_in_this_method": false, "net_moment_μB_per_formula_unit": 5.02, "magnetisation_T": 0.31, "site_moments_μB": {"Ti1": 0.57, "Ti2": 0.69, "Ti3": 0.9, "Pd1": 0.08, "Pd2": 0.05}, "spin_polarisation_at_fermi_level_percent": 13, "with_spin_orbit": {"sizes_of_spin_moments_μB": {"Ti": {"from": 0.57, "to": 0.9}}, "net_spin_moment_μB_per_formula_unit": 4.97}, "without_it_on_the_same_k_points": {"sizes_of_spin_moments_μB": {"Ti": {"from": 0.57, "to": 0.9}}, "net_spin_moment_μB_per_formula_unit": 4.99}, "list_of_orders": [{"order": "parallel spins", "energy_meV_per_magnetic_atom": 0}, {"order": "spins opposed in none of the Ti2–Ti3 pairs at 2.82 Å, none of the Ti1–Ti3 pairs at 2.84 Å and half of the Ti2–Ti3 pairs at 3.85 Å", "energy_meV_per_magnetic_atom": 2.6}, {"order": "spins opposed in none of the Ti2–Ti3 pairs at 2.82 Å, none of the Ti1–Ti3 pairs at 2.84 Å and all of the Ti2–Ti3 pairs at 3.85 Å", "energy_meV_per_magnetic_atom": 3.8}, {"order": "spins opposed in all of the Ti2–Ti3 pairs at 2.82 Å, none of the Ti1–Ti3 pairs at 2.84 Å and half of the Ti2–Ti3 pairs at 3.85 Å (0.3 to 0.7 μB on Ti)", "energy_meV_per_magnetic_atom": 49}]}, "structure": {"cell": {"a": 4.059, "b": 7.695, "c": 12.175}, "sites": [["Ti", "2a", 0, 0, 0], ["Ti", "4i", 0, 0, 0.3242], ["Ti", "4j", 0.5, 0, 0.1629], ["Pd", "4h", 0, 0.2533, 0.5], ["Pd", "8l", 0, 0.2496, 0.1694], ["Sn", "2d", 0.5, 0, 0.5]], "relaxed_in": "r²SCAN", "starting_structure": "a calculated one from the Alexandria database"}, "ground_state": {"method": "r²SCAN", "program": "dft", "energy_above_hull_meV_per_atom": 45}, "notes_on_the_results": {"notes": ["By their coarse meshes of k-points, the list's energies can be several meV off.", "The magnetic order is undecided, since the lowest states are too close to rank with confidence. One of them has opposed spins and no net moment, and the values are for another.", "This is the lowest state found from 27 collinear starts. The list's distances and energies, per Ti, are from rougher runs with fewer k-points, on the structure relaxed from parallel spins. With the full k-points, and relaxed only where that promised a gain, the best other state lies 2.8 meV per Ti higher. The list leaves out further states, from +10.3 up."]}}